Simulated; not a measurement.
{"fragment": "CH2CCCHCHCHC", "formula": "C7H5", "face": "Rh(211)", "about": "Part of a network of reactions for the thermal atomic layer deposition of Rh on itself. The slab was cut from the crystal at rev-vdW-DF2's lattice (a = 3.811 Å), and is 8.4 Å thick, with its lowest 50% of atoms held. It has (111) terraces three atoms wide, between (100) steps. In rev-vdW-DF2's tests of this slab with Cl, CO and an adatom, a finer k-mesh than the energies' moved an energy of adsorption by up to 0.02 eV (1.3%), a wider cell (where the site was the same) by 0.006 eV (0.4%), and more held layers by 0.03 eV (1.7%), where the percentages are of those energies' mean size. The clean slab has no moment in rev-vdW-DF2, but r²SCAN+rVV10 has a magnetic state that is 2 meV an atom lower, which isn't used.", "method": "Plane-wave PAW DFT. rev-vdW-DF2 made the structures and vibrations, from starts that learned potentials proposed, and r²SCAN+rVV10, optB88-vdW and RPBE are single points on those structures. optB88-vdW is close kin to rev-vdW-DF2, so their agreement shows little, and RPBE has no dispersion, so it binds large fragments too weakly. A star marks what is adsorbed. Each fragment is alone in its cell on a clean face, where a film that grows is crowded and rough. Energies are electronic, with no zero-point energy unless they say so. The slab is Rh72, with its lowest 36 atoms held, in a cell of 1.07 nm² by 25 Å, with a dipole correction. Its k-mesh is 2×2 shifted for structures and 3×3 for energies, which are extrapolated from a Gaussian smearing of 0.2 eV. Each energy had a search for lower electronic states. rev-vdW-DF2's also tested for a magnet, and the other methods have spin only where it found one. Free molecules and solids were relaxed in rev-vdW-DF2 too, in cells and meshes of their own, and each method has one cutoff for them and the slab. Atoms count as bonded within 1.22 times the sum of their covalent radii plus 0.1 Å, and hollows of different stacking aren't told apart. Wavenumbers are with the slab held still, so by the reduced mass the stretch of a bond to one of its atoms is too low, by up to about half where that atom is much the lighter.", "search": "The learned potential PET-MAD relaxed 112 starts, which were made by docking it at random sites. It then tried 96 changes to the lowest. Another learned potential relaxed 144 more starts. DFT relaxed 5 of the proposed structures.", "known_errors": ["Against 9 binding energies of H, O and small molecules on Ru, Rh and Ir, derived from measurements, the mean absolute error was 0.33 eV (29% of the mean size) in rev-vdW-DF2, 0.49 (43%) in r²SCAN+rVV10, 0.33 (29%) in optB88-vdW and 0.29 (25%) in RPBE. In rev-vdW-DF2, all of them were too strong. RPBE's error is mostly that of NH₃ and two alkanes, which it binds too weakly or not at all. In rev-vdW-DF2, 7 differences between them of over 0.2 eV (0.61 on average) were 25% off, and 100% had the right sign. So rev-vdW-DF2 missed our pass mark (0.2 eV and 25%, with differences under 50% off and 85% right in sign). Trends between faces are barely tested. No measured case had a halogen, a precursor or a large ligand, or was on Mo or a compound.", "A random 75 early fragments were searched again, about three times as hard and from another seed. In rev-vdW-DF2 that found a state over 0.1 eV lower (3% of a mean formation energy) in 6 of them, by at most 0.8 eV. The larger ones among them had had about 50 to 65 starts on PET-MAD, where later ones have 112."], "first_starts_that_became_something_else_on_PET-MAD": {"cyclo[C(CH2)CCHCHCHC]*": 3, "cyclo[C(CCH2)CCHCHCH]*": 3, "CHCCCHCHCHC* + H*": 1, "CCHCHCHCCC* + 2 H*": 1, "others": 1}, "formation_energy_eV": {"reaction": "7 CH4(g) → CH2CCCHCHCHC* + 11.5 H2(g)", "rev-vdW-DF2": 5.87, "r²SCAN+rVV10": 6.49, "optB88-vdW": 6.08, "RPBE": 8.64, "range": "2.77 eV, 41% of their mean size (0.62 eV without RPBE)", "signs": "agree"}, "in_rev-vdW-DF2": {"bonded": "C to 3 Rh; C to 1 Rh (×4); C to 2 Rh (×2)", "bonds_to_the_slab_Å": {"C1–Rh(s)": [1.98, 2.0, 2.01], "C2–Rh(s)": [2.32], "C4–Rh(s)": [2.28], "C6–Rh(s)": [2.17], "C8–Rh(s)": [2.01, 2.14], "C9–Rh(s)": [2.03, 2.17], "C10–Rh(s)": [2.16]}, "own_bonds_Å": {"C1–C2": 1.44, "C2–C4": 1.44, "C4–C6": 1.45, "C6–C8": 1.43, "C8–C9": 1.44, "C9–C10": 1.42}, "bader_charge_e": -0.75, "bader_charges_e": {"C1": -0.33, "C2": -0.06, "C4": -0.06, "C6": -0.07, "C8": -0.18, "C9": -0.19, "C10": -0.1}, "work_function_eV": {"clean": 5.15, "with_it": 4.5}, "d_band_centre_of_the_bonded_atoms_when_clean_eV": -1.77, "largest_move_of_a_slab_atom_Å": 0.18, "wavenumbers_cm-1": "168 228 257 281 285 324 358 373 403 443 475 499 526 609 670 730 751 808 868 879 901 949 1029 1098 1178 1227 1298 1338 1389 1397 1419 2977 2987 3000 3040 3072", "poses_and_their_eV_above_it_on_the_structures_mesh": [["C to 3 Rh; C to 1 Rh (×4); C to 2 Rh (×2)", 0.0], ["C to 3 Rh; C to 1 Rh (×4); C to 2 Rh (×2)", 0.13], ["C to 4 Rh; C to 1 Rh (×4); C to 3 Rh; C to 2 Rh", 0.17], ["C to 3 Rh (×2); C to 1 Rh (×4); C to 2 Rh", 0.4]], "structure_Å": "C1 0.00 0.00 0.23; C2 -0.74 -0.76 1.20; H3 -1.51 -0.18 1.74; C4 -0.46 -2.04 1.77; H5 -1.03 -2.25 2.68; C6 0.68 -2.93 1.61; H7 0.89 -3.53 2.52; C8 1.64 -3.06 0.55; C9 2.78 -3.93 0.58; C10 3.21 -4.82 1.60; H11 4.27 -5.11 1.66; H12 2.67 -4.85 2.55; Rh(s) -0.68 -0.77 -1.49; Rh(s) -0.34 1.80 -0.62; Rh(s) 1.81 0.11 -0.59; Rh(s) -2.00 -2.39 0.13; Rh(s) -0.05 -4.28 0.08; Rh(s) 1.46 -2.42 -1.35; Rh(s) 3.55 -4.12 -1.29; Rh(s) 2.14 -5.94 0.10"}, "run_times": ["a search for a fragment's poses with the learned potential PET-MAD (84 atoms): 727 s on 16 vCPUs (Intel Xeon).", "relaxations with a learned potential, and not DFT (84 atoms): 37 s on one shared H100.", "rev-vdW-DF2 relaxation of a slab, 6 runs (72 to 84 atoms): 34 to 177 s each on 16 vCPUs (AMD EPYC).", "rev-vdW-DF2 single point on a slab, with a search for lower electronic states, 3 runs (72 to 84 atoms): 25 to 433 s each on 16 vCPUs (AMD EPYC).", "r²SCAN+rVV10 single point on a slab, with a search for lower electronic states, 2 runs (72 to 84 atoms): 122 to 164 s each on 16 vCPUs (AMD EPYC).", "optB88-vdW single point on a slab, with a search for lower electronic states, 2 runs (72 to 84 atoms): 38 to 101 s each on 16 vCPUs (AMD EPYC).", "RPBE single point on a slab, with a search for lower electronic states, 2 runs (72 to 84 atoms): 29 to 108 s each on 16 vCPUs (AMD EPYC, Intel Xeon).", "rev-vdW-DF2 force constants of an adsorbate by finite differences in the DFT code, 2 runs (84 atoms): 689 to 1,694 s each on 16 vCPUs (AMD EPYC, Intel Xeon)."]}